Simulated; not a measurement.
{"formula": "TiCu3Zn4", "space_group": "P4/mmm", "property": "magnetic ground state among collinear orders", "method": {"name": "r²SCAN", "program": "dft", "known_error": "On metals with no moment on V to Ni or in an f shell in our tests, it told rightly whether a magnet has a net moment or is an antiferromagnet in 4 of 7, gave moments to 7 of 18 that have no magnetic order, and made weak magnets' moments several times too large. Its competing phases and elements may have used any of our builds. Put on one zero, their energies agreed within 0.13 meV per atom in nine of ten, but about one magnetic run in fifty ended in another state."}, "notes": ["The moments are spins alone, and a site's is that within a sphere whose radius is about 0.4 of its atom's shortest bond.", "A label such as Cu2 counts that element's sites, in the structure's order.", "r²SCAN can give a metal moments that are too large, or that the real one lacks, and can choose the wrong order."], "caution": "Some of these results are doubtful; see the notes after them.", "structure": {"cell": {"a": 3.952, "c": 6.791}, "sites": [["Ti", "1a", 0, 0, 0], ["Cu", "1b", 0, 0, 0.5], ["Cu", "1c", 0.5, 0.5, 0], ["Cu", "1d", 0.5, 0.5, 0.5], ["Zn", "4i", 0, 0.5, 0.2655]], "relaxed_in": "r²SCAN", "starting_structure": "a calculated one from the Alexandria database"}, "values": {"magnetic_order": "antiferromagnetic", "kind_of_order_is_decided_in_this_method": true, "net_moment_μB_per_formula_unit": 0.0, "site_moments_μB": {"Ti": [0.81, -0.81], "Cu2": [0.09, -0.09]}, "list_of_orders": [{"order": "the ground state's order (spins opposed in none of the Ti–Ti pairs at 3.93 Å and all at 6.84 Å)", "energy_meV_per_magnetic_atom": -21}, {"order": "spins opposed in all of the Ti–Ti pairs at 3.93 Å and all at 6.84 Å", "energy_meV_per_magnetic_atom": -4.5}, {"order": "spins opposed in all of the Ti–Ti pairs at 3.93 Å and none at 6.84 Å (0.4 μB on Ti)", "energy_meV_per_magnetic_atom": -4.2}, {"order": "parallel spins (0.5 μB on Ti)", "energy_meV_per_magnetic_atom": 0}]}, "ground_state": {"method": "r²SCAN", "program": "dft", "energy_above_hull_meV_per_atom": 57}, "notes_on_the_results": {"notes": ["By their coarse meshes of k-points, the list's energies can be several meV off.", "Spins are parallel out to 5.59 Å, and opposed in all of the Ti–Ti pairs at 6.79 Å and in all at 7.86 Å. The spins form alternating (001) layers, 6.8 Å apart.", "This is the lowest state found from seven collinear starts. The list's distances and energies, per Ti, are from rougher runs with fewer k-points, on the structure relaxed from parallel spins. With the two compared states relaxed and with the full k-points, this state lies 29 meV per Ti below parallel spins. The list leaves out further states, from +6.3 up."]}}